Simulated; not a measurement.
{"formula": "Na2B2Se7", "space_group": "C2/c", "property": "infrared spectrum", "method": {"name": "r²SCAN, from the harmonic vibrations at Γ and the Born charges", "program": "dft", "known_error": "In our tests of r²SCAN on 200 measured infrared and Raman lines of 41 crystals, half of the frequencies were within 1.6% and nine in ten within 7%, soft ones worst, but no intensity was compared with a measurement."}, "notes": ["By symmetry, the optical modes are 16Ag + 17Bg, seen in Raman spectra alone; and 15Au + 15Bu, seen in infrared spectra alone.", "Only a few kinds of bond are examined in naming a mode's motion, so it may also stretch others.", "The lines are at their harmonic, transverse frequencies. Stability away from Γ wasn't calculated. Intensities are areas, averaged over directions and for a mole of the formula as it's written. A relative one has the largest as 100, and is null where symmetry forbids the line. Brackets give the direction of the field that is absorbed. Only the main shares of the kinetic energy are given.", "The remaining notes are on the crystal's structure and ground state.", "The gap in r²SCAN is typically 20 to 30% too narrow, by our tests."], "values": {"infrared_active_lines": 30, "strongest_line_cm-1": 553, "its_intensity_km_per_mol": 368, "total_intensity_km_per_mol": 1397, "highest_polar_longitudinal_frequency_cm-1": 679, "lines": [{"frequency_cm-1": 35, "symmetry": "Bg", "relative_intensity": null, "raman_active": true, "kinetic_energy": "Se 97%", "motion": "shifts B₂Se₇ groups"}, {"frequency_cm-1": 42, "symmetry": "Bg", "relative_intensity": null, "raman_active": true, "kinetic_energy": "Se 97%", "motion": "turns B₂Se₇ groups"}, {"frequency_cm-1": 46, "symmetry": "Bu (⊥ b)", "relative_intensity": 2, "raman_active": false, "kinetic_energy": "Se 89%", "motion": "turns B₂Se₇ groups"}, {"frequency_cm-1": 50, "symmetry": "Ag", "relative_intensity": null, "raman_active": true, "kinetic_energy": "Se 90%"}, {"frequency_cm-1": 58, "symmetry": "Bu (⊥ b)", "relative_intensity": 24, "raman_active": false, "kinetic_energy": "Na 91%"}, {"frequency_cm-1": 58, "symmetry": "Au (∥ b)", "relative_intensity": 6, "raman_active": false, "kinetic_energy": "Na 53%, Se 45%"}, {"frequency_cm-1": 60, "symmetry": "Bg", "relative_intensity": null, "raman_active": true, "kinetic_energy": "Na 56%, Se 43%"}, {"frequency_cm-1": 63, "symmetry": "Ag", "relative_intensity": null, "raman_active": true, "kinetic_energy": "Na 73%, Se 26%"}, {"frequency_cm-1": 65, "symmetry": "Bu (⊥ b)", "relative_intensity": 8, "raman_active": false, "kinetic_energy": "Se 82%, Na 18%", "motion": "turns B₂Se₇ groups"}, {"frequency_cm-1": 67, "symmetry": "Ag", "relative_intensity": null, "raman_active": true, "kinetic_energy": "Se 84%, Na 15%", "motion": "bends B₂Se₇ groups"}, {"frequency_cm-1": 68, "symmetry": "Au (∥ b)", "relative_intensity": 3, "raman_active": false, "kinetic_energy": "Se 52%, Na 47%"}, {"frequency_cm-1": 71, "symmetry": "Bg", "relative_intensity": null, "raman_active": true, "kinetic_energy": "Se 68%, Na 31%"}, {"frequency_cm-1": 71, "symmetry": "Bu (⊥ b)", "relative_intensity": 38, "raman_active": false, "kinetic_energy": "Na 68%, Se 31%"}, {"frequency_cm-1": 82, "symmetry": "Au (∥ b)", "relative_intensity": 7, "raman_active": false, "kinetic_energy": "Na 62%, Se 38%"}, {"frequency_cm-1": 83, "symmetry": "Bg", "relative_intensity": null, "raman_active": true, "kinetic_energy": "Na 63%, Se 36%"}, {"frequency_cm-1": 84, "symmetry": "Ag", "relative_intensity": null, "raman_active": true, "kinetic_energy": "Na 55%, Se 43%"}, {"frequency_cm-1": 88, "symmetry": "Ag", "relative_intensity": null, "raman_active": true, "kinetic_energy": "Na 52%, Se 45%"}, {"frequency_cm-1": 91, "symmetry": "Au (∥ b)", "relative_intensity": 0, "raman_active": false, "kinetic_energy": "Se 79%, Na 21%", "motion": "bends B₂Se₇ groups"}, {"frequency_cm-1": 99, "symmetry": "Bg", "relative_intensity": null, "raman_active": true, "kinetic_energy": "Se 54%, Na 46%"}, {"frequency_cm-1": 104, "symmetry": "Au (∥ b)", "relative_intensity": 9, "raman_active": false, "kinetic_energy": "Na 52%, Se 47%"}, {"frequency_cm-1": 105, "symmetry": "Bu (⊥ b)", "relative_intensity": 3, "raman_active": false, "kinetic_energy": "Se 73%, Na 27%", "motion": "bends B₂Se₇ groups"}, {"frequency_cm-1": 108, "symmetry": "Bg", "relative_intensity": null, "raman_active": true, "kinetic_energy": "Se 56%, Na 42%"}, {"frequency_cm-1": 113, "symmetry": "Au (∥ b)", "relative_intensity": 5, "raman_active": false, "kinetic_energy": "Se 84%", "motion": "bends B₂Se₇ groups"}, {"frequency_cm-1": 114, "symmetry": "Ag", "relative_intensity": null, "raman_active": true, "kinetic_energy": "Se 74%, Na 26%"}, {"frequency_cm-1": 118, "symmetry": "Ag", "relative_intensity": null, "raman_active": true, "kinetic_energy": "Se 60%, Na 40%"}, {"frequency_cm-1": 118, "symmetry": "Bu (⊥ b)", "relative_intensity": 1, "raman_active": false, "kinetic_energy": "Se 67%, Na 32%", "motion": "bends B₂Se₇ groups"}, {"frequency_cm-1": 119, "symmetry": "Bg", "relative_intensity": null, "raman_active": true, "kinetic_energy": "Se 69%, Na 29%", "motion": "bends B₂Se₇ groups"}, {"frequency_cm-1": 129, "symmetry": "Bu (⊥ b)", "relative_intensity": 2, "raman_active": false, "kinetic_energy": "Se 88%", "motion": "bends B₂Se₇ groups"}, {"frequency_cm-1": 131, "symmetry": "Bg", "relative_intensity": null, "raman_active": true, "kinetic_energy": "Se 90%", "motion": "bends B₂Se₇ groups"}, {"frequency_cm-1": 144, "symmetry": "Bu (⊥ b)", "relative_intensity": 27, "raman_active": false, "kinetic_energy": "Se 74%, Na 25%", "motion": "bends B₂Se₇ groups"}, {"frequency_cm-1": 146, "symmetry": "Au (∥ b)", "relative_intensity": 19, "raman_active": false, "kinetic_energy": "Se 56%, Na 43%"}, {"frequency_cm-1": 146, "symmetry": "Ag", "relative_intensity": null, "raman_active": true, "kinetic_energy": "Se 83%, Na 16%", "motion": "bends B₂Se₇ groups"}, {"frequency_cm-1": 149, "symmetry": "Bg", "relative_intensity": null, "raman_active": true, "kinetic_energy": "Se 82%, Na 15%", "motion": "bends B₂Se₇ groups"}, {"frequency_cm-1": 151, "symmetry": "Ag", "relative_intensity": null, "raman_active": true, "kinetic_energy": "Se 82%", "motion": "bends B₂Se₇ groups"}, {"frequency_cm-1": 158, "symmetry": "Au (∥ b)", "relative_intensity": 0, "raman_active": false, "kinetic_energy": "Se 97%", "motion": "bends B₂Se₇ groups"}, {"frequency_cm-1": 165, "symmetry": "Bg", "relative_intensity": null, "raman_active": true, "kinetic_energy": "Se 95%", "motion": "bends B₂Se₇ groups"}, {"frequency_cm-1": 175, "symmetry": "Bu (⊥ b)", "relative_intensity": 0, "raman_active": false, "kinetic_energy": "Se 95%", "motion": "bends B₂Se₇ groups"}, {"frequency_cm-1": 182, "symmetry": "Bg", "relative_intensity": null, "raman_active": true, "kinetic_energy": "Se 95%", "motion": "bends B₂Se₇ groups"}, {"frequency_cm-1": 188, "symmetry": "Ag", "relative_intensity": null, "raman_active": true, "kinetic_energy": "Se 97%", "motion": "bends B₂Se₇ groups"}, {"frequency_cm-1": 201, "symmetry": "Au (∥ b)", "relative_intensity": 0, "raman_active": false, "kinetic_energy": "Se 99%", "motion": "bends B₂Se₇ groups"}, {"frequency_cm-1": 209, "symmetry": "Bu (⊥ b)", "relative_intensity": 3, "raman_active": false, "kinetic_energy": "Se 98%", "motion": "bends B₂Se₇ groups"}, {"frequency_cm-1": 222, "symmetry": "Bg", "relative_intensity": null, "raman_active": true, "kinetic_energy": "Se 100%", "motion": "stretches B–Se"}, {"frequency_cm-1": 227, "symmetry": "Ag", "relative_intensity": null, "raman_active": true, "kinetic_energy": "Se 100%", "motion": "stretches B–Se symmetrically"}, {"frequency_cm-1": 230, "symmetry": "Bu (⊥ b)", "relative_intensity": 6, "raman_active": false, "kinetic_energy": "Se 100%", "motion": "stretches B–Se symmetrically"}, {"frequency_cm-1": 236, "symmetry": "Au (∥ b)", "relative_intensity": 0, "raman_active": false, "kinetic_energy": "Se 100%", "motion": "stretches B–Se symmetrically"}, {"frequency_cm-1": 245, "symmetry": "Au (∥ b)", "relative_intensity": 0, "raman_active": false, "kinetic_energy": "Se 100%", "motion": "bends B₂Se₇ groups"}, {"frequency_cm-1": 249, "symmetry": "Bu (⊥ b)", "relative_intensity": 9, "raman_active": false, "kinetic_energy": "Se 100%", "motion": "bends B₂Se₇ groups"}, {"frequency_cm-1": 253, "symmetry": "Ag", "relative_intensity": null, "raman_active": true, "kinetic_energy": "Se 100%", "motion": "bends B₂Se₇ groups"}, {"frequency_cm-1": 258, "symmetry": "Bg", "relative_intensity": null, "raman_active": true, "kinetic_energy": "Se 100%", "motion": "stretches Se–Se"}, {"frequency_cm-1": 279, "symmetry": "Au (∥ b)", "relative_intensity": 0, "raman_active": false, "kinetic_energy": "Se 100%", "motion": "bends B₂Se₇ groups"}, {"frequency_cm-1": 279, "symmetry": "Ag", "relative_intensity": null, "raman_active": true, "kinetic_energy": "Se 100%", "motion": "bends B₂Se₇ groups"}, {"frequency_cm-1": 553, "symmetry": "Bu (⊥ b)", "relative_intensity": 100, "raman_active": false, "kinetic_energy": "B 94%", "motion": "stretches B–Se antisymmetrically"}, {"frequency_cm-1": 554, "symmetry": "Bg", "relative_intensity": null, "raman_active": true, "kinetic_energy": "B 93%", "motion": "stretches B–Se antisymmetrically"}, {"frequency_cm-1": 582, "symmetry": "Ag", "relative_intensity": null, "raman_active": true, "kinetic_energy": "B 96%", "motion": "stretches B–Se"}, {"frequency_cm-1": 587, "symmetry": "Au (∥ b)", "relative_intensity": 2, "raman_active": false, "kinetic_energy": "B 96%", "motion": "stretches B–Se"}, {"frequency_cm-1": 596, "symmetry": "Bu (⊥ b)", "relative_intensity": 13, "raman_active": false, "kinetic_energy": "B 94%", "motion": "stretches B–Se antisymmetrically"}, {"frequency_cm-1": 598, "symmetry": "Bg", "relative_intensity": null, "raman_active": true, "kinetic_energy": "B 94%", "motion": "stretches B–Se antisymmetrically"}, {"frequency_cm-1": 629, "symmetry": "Ag", "relative_intensity": null, "raman_active": true, "kinetic_energy": "B 94%", "motion": "stretches B–Se antisymmetrically"}, {"frequency_cm-1": 634, "symmetry": "Bg", "relative_intensity": null, "raman_active": true, "kinetic_energy": "B 93%", "motion": "stretches B–Se antisymmetrically"}, {"frequency_cm-1": 640, "symmetry": "Bu (⊥ b)", "relative_intensity": 64, "raman_active": false, "kinetic_energy": "B 94%", "motion": "stretches B–Se antisymmetrically"}, {"frequency_cm-1": 642, "symmetry": "Au (∥ b)", "relative_intensity": 14, "raman_active": false, "kinetic_energy": "B 94%", "motion": "stretches B–Se antisymmetrically"}, {"frequency_cm-1": 662, "symmetry": "Ag", "relative_intensity": null, "raman_active": true, "kinetic_energy": "B 94%", "motion": "stretches B–Se"}, {"frequency_cm-1": 678, "symmetry": "Au (∥ b)", "relative_intensity": 12, "raman_active": false, "kinetic_energy": "B 94%", "motion": "stretches B–Se"}]}, "structure": {"cell": {"a": 14.981, "b": 6.766, "c": 11.95, "beta": 119.25}, "sites": [["Na", "8f", 0.1081, 0.2193, 0.0402], ["B", "8f", 0.1175, 0.2824, 0.3501], ["Se", "4e", 0, 0.4795, 0.25], ["Se", "8f", 0.0868, 0.003, 0.2753], ["Se", "8f", 0.1227, 0.3172, 0.5224], ["Se", "8f", 0.2378, 0.3886, 0.3323]], "relaxed_in": "r²SCAN", "starting_structure": "a measured one from the Crystallography Open Database"}, "ground_state": {"method": "r²SCAN", "program": "dft", "energy_above_hull_meV_per_atom": 0, "magnetic_order": "none"}, "notes_on_the_results": {"notes": ["The Born charges, as means over directions and each element's atoms, are 1.35 for Na, 1.02 for B and −0.68 for Se. A line's dipole needn't follow from the mean Born charges, since their principal values run from 0.49 to 1.46 for B and from −2.99 to 0.87 for Se."]}, "run_times": {"this_property": ["r²SCAN DFPT Γ-point phonons, permittivity and Born charges with their ground state (22 atoms, 30 k-points, further k-points of its own for the field's response): 3.5 min on 16 vCPUs (Intel Xeon).", "r²SCAN DFPT Γ-point phonons with their ground state (22 atoms, 120 k-points): 6.3 min on 16 vCPUs (Intel Xeon).", "Together these used 2.6 vCPU-hours."]}}